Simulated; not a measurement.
{"material": "amorphous SiO₂/largely crystalline HfO₂ with an oxide layer of 75% Ge and 25% Zr", "family": "dipole layers between amorphous silica and largely crystalline hafnia", "design": {"dopant": "Zr", "codopant": "Ge", "share": 75}, "added_cations_1e14_per_cm2": {"Ge": 5.44, "Zr": 1.81}, "method": "Learned potentials made this structure. NEP89 quenched the two films, and PET-MAD relaxed them, and then, with every mass set to 25 u, melted the middle of the stack at 5000 K, held it at 3200 K for 4.5 ps, cooled it to 1400 K in 9 ps and then to 100 K, and relaxed it. r²SCAN at 500 eV (PAW, Γ point, dipole correction) then relaxed it for up to 12 steps, towards 0.12 eV/Å. Atoms tagged 0 stayed where the potentials put them, and those tagged 2 moved as one body. The undoped stacks' and crystalline oxides' values were calculated beforehand in the DFT code, with the same PAW files. A threshold shift is the vacuum step of a blank, which is the same stack with a layer of HfO₂, less this stack's.", "check_against_measurements": "This method missed its check: for six elements, differences between mean shifts were 0.32 V off, where 0.25 was allowed and predicting no change gives 0.44. That supports a large change's direction, and not its size. The other quantities are unchecked. No measured shift was compared for Ge. No measured shift was compared for Zr.", "limits": "There is no silicon channel, gate metal or fixed charge, and the layer was put at the interface by hand. The potentials have no explicit long-range electrostatics. PET-MAD's energies favour large dipoles more than r²SCAN's do, so it probably exaggerates differences between layers. The slab's free faces can set its gap. The melt's height is fixed by an assumed volume for each oxide, which the added thickness mostly repeats.", "note": "This is one small glass. Its step scatters from glass to glass by 0.6 to 1.2 V, depending on the layer, so only the mean of many is a prediction. A state's shares are as the DFT code divides it among the atoms, and another division would give other shares.", "zero_of_the_shifts": "The blank only adds HfO₂ to HfO₂, which should shift nothing, yet its vacuum step lies 0.26 ± 0.05 V from that of the stack with no layer, for an unknown cause. So the zero of these shifts is unsure by about that much, and those from the blank were mostly more negative than the measured ones. This layer's mean shift is negative from the blank and positive from the stack with no layer, so the calculation doesn't show which way it moves a threshold.", "threshold_shift_of_all_cells_V": {"mean": -0.076, "standard_error": 0.07, "cells": 124, "mean_from_the_stack_with_no_layer": 0.179}, "r2SCAN": {"vacuum_step_hafnia_less_silica_eV": -1.954, "slab_gap_eV": 3.732, "highest_filled_state_shares": {"Si": 0.0, "O": 0.95, "Hf": 0.05, "Ge": 0.0, "Zr": 0.0}, "lowest_empty_state_shares": {"Si": 0.0, "O": 0.51, "Hf": 0.18, "Ge": 0.3, "Zr": 0.01}, "threshold_shift_V": 1.103, "largest_force_left_eV_per_angstrom": 0.113, "dopants": {"Ge": {"effective_coordination_number": 4.07, "oxygen_bond_angstrom": 1.772, "share_of_its_oxygens_on_Si": 0.23, "share_of_its_oxygens_on_Hf": 0.64}, "Zr": {"effective_coordination_number": 4.19, "oxygen_bond_angstrom": 2.01, "share_of_its_oxygens_on_Si": 0.38, "share_of_its_oxygens_on_Hf": 0.5}}, "Si_O_Si_bridges": 44, "oxygens_on_one_Si": 8, "O_O_bonds": 0}, "structure_from_the_learned_potentials": {"cell_angstrom": [10.5, 10.5, 29.0], "elements": "Si O Si O O O O O O Si O O O O Si Si O Si O Si O O O O Si O Si Si O O Si O O Si Si Si O O O Si O Si O O O Si Si Si Si O O O O O O O O O O O Si Si O O Si O O Si O O O O O O O Hf Hf O O Hf O O O Hf O O Hf O Hf O O Hf O Hf O O Hf Hf O O Hf O O Hf O O O O Hf Hf Hf O O O O O Hf O Hf O O O O O O O O Hf Hf O O O Hf Hf Hf O O O O O O Hf Hf O O Ge O O Zr O O O O O Ge O O Ge O O O Zr O O Ge O Ge Ge", "tags": "000101000011010100011110011110011111011001010010000110010001110111100011112121111121212121212111112212112121222211122122222112111221221212221222111111111111111111111111", "positions_angstrom": [[9.522, 5.212, 6.406], [1.116, 10.161, 7.617], [8.882, 2.516, 6.399], [2.257, 9.801, 11.901], [2.77, 6.05, 5.574], [8.402, 3.1, 12.387], [8.828, 3.955, 5.622], [6.67, 3.954, 8.972], [2.35, 8.626, 5.692], [1.227, 9.735, 6.027], [0.901, 7.679, 12.889], [9.667, 5.584, 12.355], [7.623, 1.512, 6.132], [4.42, 7.995, 10.31], [9.323, 7.994, 6.346], [3.439, 4.417, 9.154], [2.025, 3.406, 5.311], [4.542, 7.228, 8.857], [2.175, 1.933, 7.362], [3.014, 0.542, 11.184], [8.55, 1.22, 10.547], [0.176, 1.295, 9.134], [2.52, 1.963, 11.719], [5.944, 7.46, 8.038], [6.15, 8.318, 6.658], [4.606, 0.47, 11.355], [10.197, 7.08, 11.998], [9.71, 7.947, 9.405], [2.751, 0.488, 9.586], [8.635, 5.38, 7.774], [1.447, 2.0, 5.905], [6.901, 0.771, 12.688], [6.292, 2.423, 10.896], [5.878, 10.203, 11.96], [9.512, 4.101, 11.688], [2.053, 3.507, 11.751], [1.71, 0.561, 5.184], [4.249, 3.044, 9.382], [6.388, 6.817, 11.625], [3.375, 7.465, 6.142], [9.518, 6.581, 5.564], [7.593, 1.872, 11.677], [7.717, 8.217, 6.238], [4.404, 5.688, 9.358], [3.365, 7.484, 7.767], [2.111, 4.739, 6.287], [1.571, 9.13, 13.208], [8.258, 4.146, 8.749], [6.875, 0.624, 7.298], [3.033, 4.495, 7.583], [9.944, 7.774, 7.852], [6.83, 9.524, 10.813], [0.445, 3.418, 11.882], [5.924, 9.937, 6.75], [8.842, 2.826, 7.997], [9.796, 9.498, 9.845], [4.935, 7.755, 5.687], [0.576, 4.932, 6.786], [10.242, 9.147, 5.658], [0.18, 7.136, 10.427], [9.261, 0.434, 9.324], [5.797, 2.679, 9.393], [5.98, 1.523, 8.291], [8.21, 7.391, 9.653], [4.938, 7.547, 11.833], [9.038, 4.297, 10.152], [1.446, 3.893, 16.512], [1.67, 0.915, 8.514], [10.326, 1.927, 6.027], [8.086, 10.448, 8.144], [2.316, 4.314, 10.33], [4.095, 6.519, 12.694], [7.68, 2.432, 15.698], [6.099, 4.594, 14.951], [1.294, 4.708, 23.812], [1.087, 10.302, 18.619], [8.3, 6.153, 22.281], [2.353, 1.477, 15.091], [9.691, 9.178, 18.775], [10.181, 7.511, 19.736], [10.208, 1.85, 15.342], [1.306, 1.208, 20.111], [6.543, 2.317, 21.806], [9.966, 2.451, 19.62], [1.288, 2.264, 23.749], [6.378, 9.427, 18.53], [3.043, 3.56, 23.388], [1.404, 6.333, 20.126], [6.544, 3.567, 23.392], [9.031, 4.73, 15.073], [4.798, 9.958, 23.808], [3.074, 2.776, 19.718], [10.041, 7.56, 21.791], [2.944, 7.737, 19.659], [8.256, 1.119, 20.13], [8.305, 3.698, 19.915], [8.163, 10.416, 18.175], [6.515, 8.029, 16.686], [6.548, 10.287, 21.995], [8.3, 9.965, 23.806], [6.57, 2.608, 19.77], [3.048, 5.031, 21.996], [8.92, 8.066, 12.26], [4.856, 0.151, 18.03], [10.044, 10.286, 21.984], [6.345, 4.181, 18.111], [3.042, 2.31, 21.8], [1.248, 9.905, 16.582], [4.798, 0.901, 22.286], [10.047, 8.814, 23.374], [1.295, 0.898, 22.273], [10.036, 2.314, 21.794], [4.898, 3.8, 20.059], [4.796, 9.066, 16.404], [8.424, 6.458, 20.059], [8.296, 2.272, 23.758], [4.798, 6.149, 22.285], [9.44, 3.625, 17.645], [3.049, 8.812, 23.378], [6.558, 7.565, 21.799], [3.051, 7.558, 21.796], [3.049, 10.283, 21.988], [4.792, 4.71, 23.816], [7.698, 6.233, 16.93], [6.708, 1.544, 18.061], [1.297, 7.517, 23.744], [4.705, 1.236, 19.9], [1.413, 5.15, 18.045], [8.372, 5.21, 18.494], [8.307, 7.521, 23.756], [6.546, 5.038, 22.002], [7.965, 9.404, 16.538], [8.295, 0.905, 22.28], [1.296, 6.144, 22.277], [5.945, 2.893, 16.387], [4.79, 2.267, 23.762], [1.144, 3.686, 19.479], [4.802, 7.518, 23.754], [8.297, 4.715, 23.813], [10.046, 5.031, 21.992], [3.195, 9.484, 18.501], [6.552, 8.815, 23.384], [10.043, 3.561, 23.384], [1.298, 9.958, 23.799], [4.868, 1.269, 16.403], [2.701, 2.652, 16.321], [4.046, 3.61, 15.746], [2.625, 8.933, 14.399], [4.02, 5.209, 14.194], [3.351, 4.494, 18.384], [3.216, 6.445, 15.417], [5.218, 6.66, 17.699], [10.148, 6.173, 18.164], [6.859, 7.211, 14.8], [4.91, 5.299, 18.789], [10.014, 1.09, 18.145], [2.769, 4.174, 13.042], [0.873, 0.556, 15.239], [4.506, 6.422, 20.133], [0.452, 10.18, 13.805], [2.241, 7.075, 17.842], [2.993, 8.257, 16.198], [5.241, 8.913, 12.722], [2.788, 1.775, 17.925], [7.578, 7.977, 11.145], [1.286, 8.872, 20.037], [9.243, 3.152, 15.915], [7.502, 5.648, 15.206]]}, "structure_after_r2SCAN": {"cell_angstrom": [10.5, 10.5, 29.0], "elements": "Si O Si O O O O O O Si O O O O Si Si O Si O Si O O O O Si O Si Si O O Si O O Si Si Si O O O Si O Si O O O Si Si Si Si O O O O O O O O O O O Si Si O O Si O O Si O O O O O O O Hf Hf O O Hf O O O Hf O O Hf O Hf O O Hf O Hf O O Hf Hf O O Hf O O Hf O O O O Hf Hf Hf O O O O O Hf O Hf O O O O O O O O Hf Hf O O O Hf Hf Hf O O O O O O Hf Hf O O Ge O O Zr O O O O O Ge O O Ge O O O Zr O O Ge O Ge Ge", "tags": "000101000011010100011110011110011111011001010010000110010001110111100011112121111121212121212111112212112121222211122122222112111221221212221222111111111111111111111111", "positions_angstrom": [[9.522, 5.212, 6.406], [1.116, 10.161, 7.617], [8.882, 2.516, 6.399], [2.118, 9.858, 11.831], [2.77, 6.05, 5.574], [8.334, 3.068, 12.39], [8.828, 3.955, 5.622], [6.67, 3.954, 8.972], [2.35, 8.626, 5.692], [1.227, 9.735, 6.027], [0.77, 7.728, 12.826], [9.731, 5.478, 12.398], [7.623, 1.512, 6.132], [4.365, 8.022, 10.285], [9.323, 7.994, 6.346], [3.427, 4.422, 9.146], [2.025, 3.406, 5.311], [4.542, 7.228, 8.857], [2.175, 1.933, 7.362], [2.979, 0.558, 11.166], [8.523, 1.201, 10.543], [0.173, 1.261, 9.154], [2.547, 1.991, 11.718], [5.944, 7.46, 8.038], [6.15, 8.318, 6.658], [4.557, 0.442, 11.382], [10.105, 7.003, 11.982], [9.64, 7.924, 9.396], [2.774, 0.512, 9.565], [8.635, 5.38, 7.774], [1.447, 2.0, 5.905], [6.862, 0.727, 12.679], [6.257, 2.387, 10.886], [5.83, 10.166, 11.96], [9.456, 4.039, 11.679], [1.931, 3.476, 11.658], [1.71, 0.561, 5.184], [4.244, 3.059, 9.387], [6.25, 6.768, 11.597], [3.375, 7.465, 6.142], [9.518, 6.581, 5.564], [7.549, 1.828, 11.669], [7.717, 8.217, 6.238], [4.388, 5.693, 9.375], [3.365, 7.484, 7.767], [2.111, 4.739, 6.287], [1.31, 9.238, 13.087], [8.258, 4.146, 8.749], [6.875, 0.624, 7.298], [3.033, 4.495, 7.583], [9.944, 7.774, 7.852], [6.776, 9.479, 10.817], [0.34, 3.247, 11.73], [5.924, 9.937, 6.75], [8.842, 2.826, 7.997], [9.747, 9.463, 9.876], [4.935, 7.755, 5.687], [0.576, 4.932, 6.786], [10.242, 9.147, 5.658], [0.065, 7.06, 10.412], [9.251, 0.408, 9.334], [5.788, 2.684, 9.382], [5.98, 1.523, 8.291], [8.127, 7.385, 9.606], [4.823, 7.547, 11.816], [8.977, 4.329, 10.17], [0.762, 3.94, 16.353], [1.67, 0.915, 8.514], [10.326, 1.927, 6.027], [8.086, 10.448, 8.144], [2.25, 4.295, 10.269], [3.882, 6.577, 12.642], [7.114, 2.447, 15.668], [5.556, 4.568, 14.85], [0.584, 4.747, 23.66], [0.413, 10.351, 18.442], [7.589, 6.192, 22.13], [1.762, 1.606, 14.922], [9.014, 9.225, 18.597], [9.48, 7.571, 19.589], [9.584, 1.829, 15.162], [0.603, 1.236, 19.959], [5.832, 2.356, 21.654], [9.277, 2.478, 19.476], [0.577, 2.303, 23.598], [5.776, 9.445, 18.391], [2.332, 3.599, 23.237], [0.689, 6.381, 19.988], [5.834, 3.606, 23.241], [8.46, 4.757, 14.964], [4.087, 9.997, 23.657], [2.371, 2.817, 19.574], [9.33, 7.599, 21.639], [2.237, 7.757, 19.512], [7.57, 1.147, 19.972], [7.611, 3.717, 19.786], [7.517, 10.474, 17.974], [5.899, 8.058, 16.541], [5.837, 10.326, 21.844], [7.59, 10.004, 23.655], [5.868, 2.635, 19.63], [2.337, 5.07, 21.845], [8.768, 7.897, 12.264], [4.229, 0.153, 17.882], [9.333, 10.325, 21.833], [5.672, 4.198, 17.978], [2.332, 2.349, 21.649], [0.601, 9.975, 16.404], [4.087, 0.94, 22.135], [9.337, 8.853, 23.223], [0.584, 0.937, 22.122], [9.325, 2.353, 21.643], [4.2, 3.829, 19.903], [4.211, 9.108, 16.307], [7.719, 6.5, 19.924], [7.585, 2.311, 23.606], [4.087, 6.188, 22.133], [8.824, 3.672, 17.529], [2.338, 8.851, 23.227], [5.847, 7.604, 21.648], [2.34, 7.597, 21.644], [2.339, 10.322, 21.836], [4.081, 4.749, 23.665], [7.042, 6.245, 16.814], [6.02, 1.566, 17.926], [0.586, 7.556, 23.592], [4.018, 1.259, 19.758], [0.682, 5.176, 17.907], [7.688, 5.229, 18.392], [7.596, 7.56, 23.605], [5.836, 5.076, 21.851], [7.32, 9.437, 16.353], [7.584, 0.944, 22.128], [0.586, 6.183, 22.126], [5.328, 2.893, 16.265], [4.08, 2.306, 23.61], [0.446, 3.725, 19.361], [4.092, 7.557, 23.603], [7.586, 4.754, 23.662], [9.335, 5.07, 21.841], [2.537, 9.492, 18.331], [5.842, 8.854, 23.233], [9.332, 3.6, 23.233], [0.588, 9.997, 23.648], [4.199, 1.296, 16.28], [2.065, 2.749, 16.189], [3.45, 3.718, 15.738], [2.246, 9.156, 14.379], [3.584, 5.326, 14.152], [2.619, 4.553, 18.275], [2.613, 6.554, 15.276], [4.522, 6.674, 17.514], [9.439, 6.217, 18.049], [6.229, 7.185, 14.672], [4.206, 5.332, 18.625], [9.347, 1.142, 17.979], [2.462, 4.242, 12.976], [0.332, 0.612, 15.029], [3.816, 6.459, 19.976], [0.084, 10.245, 13.543], [1.532, 7.091, 17.708], [2.392, 8.305, 16.125], [5.165, 8.892, 12.718], [2.089, 1.838, 17.777], [7.466, 7.901, 11.108], [0.598, 8.918, 19.865], [8.686, 3.166, 15.79], [6.932, 5.654, 15.095]]}, "run_times": ["melt and quench of 2 cells with the learned potential PET-MAD, 64 runs (168 atoms): 2,061 to 5,232 s each on 4 vCPUs (AMD EPYC, Intel Xeon).", "r²SCAN relaxation, 128 runs (168 atoms): 105 to 713 s each on 16 vCPUs (AMD EPYC, Intel Xeon).", "HSE06 single point, 3 runs (168 atoms): 410 to 518 s each on 16 vCPUs (AMD EPYC)."]}